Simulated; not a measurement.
{"formula": "MgMnNiRh", "space_group": "F-43m", "property": "Bader charges", "method": {"name": "r²SCAN, with Bader's analysis of the density", "program": "our DFT code", "known_error": "In our tests on over 100 crystals, our DFT code's and VASP's mean charges of an element differed by 0.01 e in the median, and by about 0.3 e at most, in perchlorates, where our DFT code's match a calculation with all the electrons."}, "notes": ["A Bader charge is not an oxidation state: in a salt it's usually smaller, and in an alloy it also counts how the atoms share the space.", "Our own script averages the atoms' charges, and gives any maximum of the density on a bond between two like atoms of a non-metal or metalloid to those atoms.", "Electrons between the atoms, as in an electride, count as an atom's unless the density has a maximum there.", "The remaining notes are on the crystal's structure and ground state.", "r²SCAN can give a metal moments that are too large, or that the real one lacks, and can choose the wrong order."], "values": {"mean_charges_e": {"Mg": 1.59, "Mn": 0.58, "Ni": -0.71, "Rh": -1.46}, "mean_basin_volumes_Å3": {"Mg": 5.0, "Mn": 11.9, "Ni": 15.9, "Rh": 21.6}}, "structure": {"cell": {"a": 6.017}, "sites": [["Mg", "4a", 0, 0, 0], ["Mn", "4b", 0.5, 0.5, 0.5], ["Ni", "4c", 0.25, 0.25, 0.25], ["Rh", "4d", 0.75, 0.75, 0.75]], "relaxed_in": "r²SCAN", "starting_structure": "a calculated one from the Alexandria database"}, "ground_state": {"method": "r²SCAN", "program": "our DFT code", "energy_above_hull_meV_per_atom": 39, "magnetic_order": "ferromagnetic"}, "run_times": {"this_property": ["Our DFT code, r²SCAN single point with Bader charges (4 atoms, 16×16×16 k-mesh, spin-polarised): 67 s on 4 vCPUs (Intel Xeon)."]}}